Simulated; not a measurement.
{"material": "amorphous N₄₀Cu₃₂Ta₂₈", "family": "amorphous metals", "design": {"base": "Ta", "second": "N", "second_percent": 40, "third": "Cu", "third_percent": 32, "fourth": null, "fourth_percent": 0}, "nominal_atomic_percent": {"Cu": 32.0, "N": 40.0, "Ta": 28.0}, "method": "One cell of this glass, which learned potentials quenched from the melt and DFT then relaxed. One cell's values scatter about the glass's. Where there is nitrogen, springs keep its atoms from pairing while a cell is hot, so a real melt might lose that nitrogen as gas. So fast a quench leaves more disorder than a real glass has, and the composition may really crystallise or unmix. VASP then calculated the cells in r²SCAN at one k-point, without spin. A cell counts as relaxed if no force is over 0.15 eV/Å. For the moduli, our DFT code relaxed the atoms of this cell further, to a tolerance of 0.01 eV/Å, in r²SCAN at one k-point, at VASP's volume and with spin treated as in VASP. No atom moved by more than 0.07 Å. Our DFT code then relaxed the atoms again under each of six strains, at ±1%. A cell gives no moduli if an atom then moves by over 0.15 Å. One k-point is coarse for a metal, so a finer mesh could move the moduli either way. The moduli are Voigt's averages, an upper bound. Neighbours are counted within the mean of their solid-angle shells (but within 0.4 Å of the sum of their covalent radii for a pair with N), and their means are over the atoms. The mean bond length averages each kind of bond's median. The formation energy is from the elements' crystals and molecules, whose runs had their own cutoff and k-meshes, with no correction.", "check_against_measurements": {"summary": "Against measurements on amorphous metals, this method's mean error, and its root-mean-square error in a change, were: density 3% high and 9% (31 cases); Young's modulus 9% low and 17% (58 cases, and 2 with no value). Over amorphous materials of all sorts, they were 1% high and 2% for 50 bond lengths, and 1% high and 13% for 53 coordination numbers. No formation energy or thermal conductivity was compared. Magnetisations were compared almost only for alloys rich in Fe, Co and Ni. The spins start parallel, so a dilute alloy can keep a moment here and really be no ferromagnet, as Co₄₅Y₅₅ did, with 0.12 T. Moduli for which DFT relaxed the atoms under strain, as here, weren't compared with measurements. In those that were, a learned potential proposed how the atoms shift, which relaxes them less fully, and so gives stiffer values. So this record's method is probably further below measured moduli, on average, than that comparison shows.", "properties": {"density": {"bar": "missed, with an error in a change of 9%, against a bar of 5.5% and 80% for predicting no change", "least_change_taken_as_resolved": "10%"}, "Young's modulus": {"bar": "unchecked", "least_change_taken_as_resolved": "22%"}}}, "caution": "Some of these results are doubtful; see the notes after them.", "atoms_in_the_cell": {"Cu": 32, "N": 40, "Ta": 28}, "density_g_per_cm3": 9.971, "youngs_modulus_gpa": 115.13, "mean_coordination": 7.68, "mean_bond_length_angstrom": 2.473, "formation_energy_ev_per_atom": -0.538, "bulk_modulus_gpa": 140.261, "shear_modulus_gpa": 42.228, "failures": [], "structure_from_the_learned_potential": {"cubic_cell_side_angstrom": 10.964, "positions_angstrom": {"Cu": [[5.495, 1.85, 5.981], [1.56, 10.514, 4.296], [0.671, 8.043, 4.494], [6.123, 10.288, 6.223], [8.338, 10.793, 7.14], [0.403, 3.369, 5.214], [1.424, 9.622, 6.485], [10.345, 5.412, 4.135], [2.496, 7.597, 6.046], [7.918, 4.003, 9.126], [1.773, 10.524, 8.943], [9.909, 3.424, 7.427], [8.711, 1.526, 9.014], [1.833, 8.157, 8.369], [8.172, 8.43, 6.684], [3.174, 8.904, 10.342], [6.379, 0.936, 8.133], [1.774, 1.017, 6.505], [7.941, 0.778, 4.923], [10.011, 9.815, 5.446], [9.345, 7.576, 4.569], [10.141, 1.276, 6.061], [5.642, 0.539, 3.916], [5.806, 3.238, 8.11], [4.741, 8.378, 5.3], [3.763, 10.636, 5.644], [4.136, 9.678, 3.297], [7.878, 2.378, 6.868], [10.424, 10.022, 8.063], [4.028, 1.138, 7.898], [8.997, 3.302, 4.822], [0.128, 1.365, 8.439]], "N": [[6.549, 5.33, 9.813], [7.789, 7.928, 9.688], [6.377, 7.662, 0.944], [3.674, 3.783, 10.867], [8.175, 9.675, 2.429], [9.462, 4.933, 10.257], [6.178, 2.804, 0.927], [3.462, 6.024, 5.356], [5.469, 9.323, 9.482], [6.821, 0.082, 0.225], [7.381, 1.638, 3.15], [7.419, 4.496, 4.106], [5.051, 7.267, 7.952], [2.011, 1.067, 3.077], [1.069, 1.652, 0.686], [9.157, 1.64, 0.055], [8.852, 6.425, 7.214], [10.655, 3.895, 1.495], [1.71, 3.699, 3.595], [1.195, 6.581, 0.32], [0.387, 4.86, 6.912], [5.589, 5.161, 2.164], [5.554, 7.994, 3.418], [7.449, 7.124, 4.968], [6.003, 4.765, 6.793], [0.818, 9.825, 1.121], [3.814, 0.902, 0.323], [4.819, 2.658, 4.114], [10.392, 7.912, 1.572], [10.931, 7.408, 8.662], [9.269, 9.699, 10.793], [10.104, 0.705, 2.332], [2.921, 6.452, 2.552], [2.983, 5.118, 8.332], [2.444, 2.931, 6.142], [4.23, 6.407, 10.867], [8.541, 6.194, 1.979], [2.235, 1.666, 8.556], [1.23, 3.875, 9.918], [3.361, 8.984, 1.478]], "Ta": [[2.555, 5.395, 10.265], [0.415, 2.348, 2.518], [2.942, 2.276, 4.389], [7.422, 9.968, 9.619], [10.353, 3.219, 10.549], [8.326, 8.117, 0.876], [2.464, 2.239, 10.379], [10.222, 5.845, 1.044], [1.673, 3.654, 7.766], [10.82, 6.694, 6.804], [6.258, 3.3, 3.027], [4.34, 5.715, 7.041], [7.139, 9.012, 4.082], [5.582, 1.431, 10.662], [7.618, 5.375, 5.95], [2.491, 10.91, 1.525], [0.125, 8.332, 10.512], [4.336, 9.088, 7.931], [4.536, 7.378, 1.764], [5.435, 4.576, 0.278], [2.102, 5.659, 4.046], [5.877, 7.228, 9.88], [7.008, 6.284, 3.1], [9.144, 6.582, 9.228], [1.544, 7.904, 1.929], [8.136, 0.676, 1.692], [10.258, 9.682, 2.726], [10.61, 0.217, 10.889]]}}, "structure_relaxed_by_dft": {"cubic_cell_side_angstrom": 10.846, "positions_angstrom": {"Cu": [[5.554, 1.432, 5.744], [1.401, 10.605, 4.481], [0.562, 8.321, 4.549], [6.095, 9.929, 6.161], [8.193, 10.614, 7.092], [0.058, 3.355, 5.37], [0.71, 9.619, 6.674], [9.985, 4.726, 3.52], [2.367, 8.083, 6.003], [7.318, 3.664, 8.579], [1.636, 10.173, 8.974], [9.828, 3.448, 7.576], [8.75, 1.574, 8.884], [1.902, 7.867, 8.371], [7.811, 8.145, 6.529], [3.555, 9.478, 10.338], [6.389, 1.187, 8.069], [1.875, 0.901, 6.567], [7.873, 0.53, 4.865], [9.481, 9.534, 5.312], [9.541, 6.999, 4.205], [10.189, 1.048, 6.012], [5.631, 0.389, 3.615], [5.388, 3.336, 7.052], [4.666, 8.062, 5.217], [3.768, 10.394, 5.554], [4.321, 9.409, 3.079], [7.929, 2.325, 6.634], [10.029, 10.123, 8.466], [4.089, 1.032, 7.723], [8.738, 2.798, 4.386], [0.316, 1.458, 8.426]], "N": [[6.851, 5.273, 9.665], [7.652, 7.881, 9.67], [6.22, 7.39, 1.009], [4.289, 3.194, 10.266], [8.047, 9.652, 2.315], [9.74, 4.91, 10.111], [6.597, 2.68, 0.959], [3.194, 6.465, 5.235], [5.35, 9.189, 9.493], [6.827, 0.041, 0.248], [7.334, 1.539, 3.286], [7.409, 4.344, 3.886], [4.838, 7.078, 8.046], [2.207, 1.171, 3.303], [1.31, 1.708, 0.841], [9.209, 1.85, 0.017], [8.631, 6.325, 7.134], [10.658, 3.966, 1.733], [1.552, 3.73, 3.998], [1.118, 6.721, 0.348], [0.405, 4.868, 6.728], [5.382, 4.907, 2.106], [5.385, 7.699, 3.41], [7.614, 6.93, 4.691], [5.825, 5.155, 6.337], [0.812, 9.761, 1.187], [3.934, 0.586, 0.419], [4.733, 2.479, 4.123], [10.15, 7.915, 1.628], [10.644, 7.358, 8.652], [9.232, 9.668, 10.442], [9.985, 0.835, 2.266], [2.668, 6.234, 2.619], [2.501, 5.726, 8.296], [3.299, 3.759, 6.527], [4.223, 6.041, 10.764], [8.321, 6.038, 1.646], [2.32, 1.793, 8.244], [1.672, 3.809, 9.967], [3.234, 8.771, 1.543]], "Ta": [[2.413, 5.62, 10.199], [0.555, 2.27, 2.612], [2.892, 2.455, 4.706], [7.34, 9.931, 9.498], [10.604, 3.28, 10.637], [8.121, 8.069, 0.952], [2.683, 1.956, 10.146], [10.148, 5.838, 1.068], [1.775, 3.832, 7.785], [10.571, 6.689, 6.822], [6.143, 3.171, 2.984], [3.975, 5.706, 6.785], [7.073, 8.78, 3.924], [5.509, 1.47, 10.517], [7.579, 5.172, 5.741], [2.515, 0.0, 1.654], [10.843, 8.358, 10.406], [4.313, 8.906, 7.833], [4.279, 7.013, 1.812], [5.65, 4.353, 0.158], [1.675, 5.786, 4.191], [5.755, 7.249, 9.866], [6.865, 6.156, 2.888], [8.621, 6.233, 9.137], [1.409, 7.857, 2.081], [7.995, 1.052, 1.494], [10.021, 9.71, 2.729], [10.663, 0.352, 0.05]]}}, "notes_on_the_results": {"known_limit": "A later test found that the cells of amorphous N₄₀Cu₃₂Ta₂₈ have partly unmixed. On average, Cu is 55% of the atoms in a cell's richer half and 10% in the other, where a random mix would give about 40% and 24%. The means over the cells may therefore depend on their size, and needn't be a uniform film's."}, "run_times": ["tight r²SCAN relaxation in our DFT code, 6 runs (100 atoms): 41 to 127 s each on 16 vCPUs (AMD EPYC, Intel Xeon).", "r²SCAN relaxations in our DFT code at a strain of each sign, 17 runs (100 atoms): 69 to 270 s each on 16 vCPUs (AMD EPYC)."]}